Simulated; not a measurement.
{"formula": "Na2Ag2CaBr6", "space_group": "C2/m", "property": "orbital make-up of the electronic states", "method": {"name": "r²SCAN+rVV10, with Löwdin's projections of the states", "program": "our DFT code", "known_error": "In our tests on 61 crystals, our DFT code and VASP agreed within 0.05 eV on a centre and 1 point on a share nine times in ten, but another choice of orbitals often changes a share by 10 to 60% of itself, and typically moves a centre by 0.1 eV, or by 0.3 for an early metal's d and 0.7 for a metal's p."}, "notes": ["Our DFT code projects the states on free atoms' orbitals, made orthogonal by Löwdin's method, and our own script averages over energy, so counts and shares are approximate.", "A shell's centre is the mean energy of the middle 80% of its filled states, over all its element's atoms, and its marks are the means around their 10% and 90% points. Its count includes its share of the bonds, so a formally empty shell has one too.", "Energies are from the valence-band top, and states are counted down to −12 eV, or −17 for Br 4p. A shell may have gaps between its marks, so its centre is a mean and needn't be a level. Weight in a distant band can pull a mark far out, and the centre too.", "The shares of the highest filled and the lowest empty state are means over any states that are degenerate with them. Those within 0.3 eV can differ, since a flatter band nearby can outweigh that state.", "The empty d shell of Ca is projected on for the shares, and not for the counts.", "The d shell of Ca is wide enough to take in part of the neighbours' states, so its weight in the filled states can be too high.", "These states are calculated without spin–orbit coupling, which would split Br 4p.", "The remaining notes are on the crystal's structure and ground state.", "r²SCAN+rVV10 puts Cu's and Ag's filled d levels too high, so such a compound's gap is typically 1 to 2 eV too narrow, and can close."], "caution": "Some of these results are doubtful; see the notes after them.", "values": {"filled_shells": {"Ag 4d": {"electrons_per_atom": 9.9, "centre_eV": -1.86, "lower_mark_eV": -3.1, "upper_mark_eV": -0.3}, "Br 4p": {"electrons_per_atom": 5.7, "centre_eV": -2.06, "lower_mark_eV": -3.3, "upper_mark_eV": -0.5}}, "shares_within_0.3_eV_of_the_valence_band_top_percent": {"Br 4p": 57, "Ag 4d": 41, "Ca 3d": 1, "the rest": 2}, "shares_within_0.3_eV_of_the_conduction_band_bottom_percent": {"Br 4p": 6, "Ca 3d": 1, "the rest": 93}, "shares_of_the_highest_filled_state_percent": {"Br 4p": 60, "Ag 4d": 39, "the rest": 1}, "shares_of_the_lowest_empty_state_percent": {"Br 4p": 3, "Ca 3d": 1, "the rest": 96}}, "structure": {"cell": {"a": 7.239, "b": 12.485, "c": 6.941, "beta": 109.95}, "sites": [["Na", "4g", 0, 0.3343, 0], ["Ag", "4h", 0, 0.1671, 0.5], ["Ca", "2a", 0, 0, 0], ["Br", "4i", 0.2441, 0, 0.7498], ["Br", "8j", 0.2433, 0.1668, 0.2535]], "relaxed_in": "r²SCAN+rVV10", "starting_structure": "a calculated one from the Alexandria database"}, "ground_state": {"method": "r²SCAN+rVV10", "program": "our DFT code", "energy_above_hull_meV_per_atom": 23, "magnetic_order": "none"}, "notes_on_the_results": {"notes": ["The rest of the states lies in shells that aren't named, such as most elements' outer s, or in no orbital, as between the atoms. At the conduction-band bottom it is so large that the named shells are a poor description. Most metals' empty p shells aren't projected on, so their neighbours' counts and shares take in part of that weight.", "The remaining notes are on the crystal's structure and ground state.", "The crystal's relaxation moved far from the starting structure."]}, "run_times": {"this_property": ["Our DFT code, r²SCAN+rVV10 single point with density of states, 2 runs (11 atoms, 100 k-points, 900-point k-mesh for the density of states): 69 to 73 s each on 16 vCPUs (Intel Xeon).", "Of these, the runs added for the analysis of the shells (methods run: r²SCAN+rVV10) used 18 vCPU-minutes.", "Of these, the runs added for the analysis of the band edges (methods run: r²SCAN+rVV10) used 19 vCPU-minutes.", "A calculation may also rest on runs that weren't added for it."]}}